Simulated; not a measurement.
{"formula": "Pd5CuAu6", "space_group": "Cmmm", "property": "Mössbauer parameters", "of": {"nucleus": "197Au"}, "method": {"name": "r²SCAN", "program": "dft", "known_error": "Those of linear gold(I) were 11 to 38% too small, and those of square-planar gold(III) up to 1.9 mm/s off, most of all where the measured one is near zero."}, "notes": ["Spin–orbit coupling is left out, which can move the gradients at and beside Au. In our tests it moved some heavy elements' by next to nothing, and Bi's in Bi₂Se₃ by over half.", "Where the asymmetry is near 1, the signs and Vzz's axis say little."], "caution": "Some of these results are doubtful; see the notes after them.", "values": {"sites": {"Au1": {"isomer_shift_mm_per_s": null, "quadrupole_splitting_mm_per_s": 0.43, "Vzz_1e21_V_per_m2": 3.66, "asymmetry": 0.87, "Vzz_axis": "along a"}, "Au2": {"isomer_shift_mm_per_s": null, "quadrupole_splitting_mm_per_s": 0.38, "Vzz_1e21_V_per_m2": 3.6, "asymmetry": 0.17, "Vzz_axis": "along its bonds to Cu and Pd"}}}, "structure": {"cell": {"a": 4.495, "b": 13.486, "c": 6.346}, "sites": [["Pd", "2a", 0, 0, 0], ["Pd", "4i", 0, 0.3326, 0], ["Pd", "4j", 0, 0.3301, 0.5], ["Cu", "2d", 0, 0, 0.5], ["Au", "4l", 0, 0.5, 0.2602], ["Au", "8n", 0, 0.1623, 0.2537]], "relaxed_in": "r²SCAN", "starting_structure": "a calculated one from the Alexandria database"}, "ground_state": {"method": "r²SCAN", "program": "dft", "energy_above_hull_meV_per_atom": 26, "magnetic_order": "none"}, "notes_on_the_results": {"notes": ["The parameters are for atoms at rest. Velocities are for the γ ray of 77.3 keV. The splitting has the sign of eQVzz, for the ground level's tabulated quadrupole moment Q of +547 mb (Stone, IAEA, INDC(NDS)-0833, 2021). A site's number counts its element's sites in the structure's order.", "At Au1 the isomer shift comes out as +0.70 mm/s.", "At Au2 the isomer shift comes out as +1.05 mm/s.", "At Au2, a coarser mesh of k-points changes the quadrupole splitting by 0.02 mm/s.", "By Löwdin's projections in the DFT code, Au1's d orbitals hold 9.76 electrons, and dxy + dx²−y² − (dxz + dyz)/2 − dz² is −0.01, with z along the axis of Vzz; Au2's d orbitals hold 9.75 electrons, and dxy + dx²−y² − (dxz + dyz)/2 − dz² is −0.01, with z along the axis of Vzz. These counts move charge from anions to cations, so they compare only between sites with like neighbours, and to about 0.03 electron. A positive imbalance makes Vzz more positive, but uneven p orbitals, which aren't counted, often outweigh it.", "The isomer shift is against a source in Pt, from the density at the nucleus by a straight line that is fitted to the measured shifts of 12 sites. It misses those by nearly a fifth of their range, so the shift isn't given as a value.", "The remaining notes are on the crystal's structure and ground state.", "Another structure of this formula, one from Alexandria in space group Immm, lies 9 meV per atom below the crystal."]}, "run_times": {"this_property": ["r²SCAN single point with electric field gradients (12 atoms, 960 k-points): 82 s on 4 vCPUs (Intel Xeon).", "r²SCAN single point with electric field gradients on a coarser k-mesh as a check (12 atoms, 480 k-points): 64 s on 4 vCPUs (Intel Xeon).", "r²SCAN single point (12 atoms, 480 k-points): 33 s on 16 vCPUs (Intel Xeon).", "Together these used 19 vCPU-minutes."]}}